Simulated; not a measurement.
{"formula": "C13H17Cl2N5O2Pt", "space_group": "P-1", "property": "Bader charges", "method": {"name": "r²SCAN+rVV10, with Bader's analysis of the density", "program": "our DFT code", "known_error": "In our tests on over 100 crystals, our DFT code's and VASP's mean charges of an element differed by 0.01 e in the median, and by about 0.3 e at most, in perchlorates, where our DFT code's match a calculation with all the electrons."}, "notes": ["Sites are numbered by element in the order of the structure's list, and are given only where an element's atoms differ by 0.05 e or more.", "A Bader charge is not an oxidation state: in a salt it's usually smaller, and in an alloy it also counts how the atoms share the space.", "Our own script averages the atoms' charges, and gives any maximum of the density on a bond between two like atoms of a non-metal or metalloid to those atoms.", "The values leave out spin–orbit coupling.", "The remaining notes are on the crystal's structure and ground state.", "With spin–orbit coupling a gap in r²SCAN+rVV10 is usually too narrow, so it needn't be nearer the real one than the gap without."], "caution": "The crystal's structure or ground state is in some doubt; see the notes after the results.", "values": {"mean_charges_e": {"Pt": 0.83, "C": 0.29, "O": -1.19, "N": -0.87, "H": 0.2, "Cl": -0.66}, "charges_of_unlike_sites_e": {"C1": 0.46, "C2": 0.43, "C3": 0.47, "C4": 0.03, "C5": 0.45, "C6": 0.52, "C7": 0.42, "C8": 0.04, "C9": 0.45, "C10": 0.53, "C11": -0.01, "C12": 0.0, "C13": 0.02, "N1": -0.85, "N2": -0.71, "N3": -0.84, "N4": -0.71, "N5": -1.24, "H1": 0.05, "H2": 0.02, "H3": 0.01, "H4": 0.03, "H5": 0.58, "H6": 0.13, "H7": 0.06, "H8": 0.61, "H9": 0.12, "H10": 0.6, "H11": 0.57, "H12": 0.12, "H13": 0.14, "H14": 0.02, "H15": 0.14, "H16": 0.08, "H17": 0.11, "Cl1": -0.55, "Cl2": -0.77}, "mean_basin_volumes_Å3": {"Pt": 18.8, "C": 10.2, "O": 16.7, "N": 10.9, "H": 5.5, "Cl": 32.9}}, "structure": {"cell": {"a": 6.61, "b": 11.542, "c": 12.196, "alpha": 66.63, "beta": 78.86, "gamma": 75.46}, "sites": [["Pt", "2i", 0.2452, 0.0113, 0.0128], ["C", "2i", -0.0083, 0.2403, 0.3026], ["C", "2i", 0.1919, 0.4105, 0.8915], ["C", "2i", 0.1943, 0.6489, 0.4426], ["C", "2i", 0.2244, 0.3875, 0.786], ["C", "2i", 0.2423, 0.2546, 0.8225], ["C", "2i", 0.2812, 0.1641, 0.7622], ["C", "2i", 0.3147, 0.6285, 0.0496], ["C", "2i", 0.3113, 0.188, 0.6401], ["C", "2i", 0.326, 0.8206, 0.9097], ["C", "2i", 0.3316, 0.9399, 0.8073], ["C", "2i", 0.3457, 0.6914, 0.9263], ["C", "2i", 0.3553, 0.0839, 0.6032], ["C", "2i", 0.3678, 0.9585, 0.6861], ["O", "2i", 0.1324, 0.3045, 0.2054], ["O", "2i", 0.1653, 0.6287, 0.3391], ["N", "2i", 0.1912, 0.2975, 0.9845], ["N", "2i", 0.2207, 0.2019, 0.9445], ["N", "2i", 0.2793, 0.7161, 0.1017], ["N", "2i", 0.2858, 0.8327, 0.0184], ["N", "2i", 0.2907, 0.042, 0.8409], ["H", "2i", 0.0528, 0.8313, 0.7204], ["H", "2i", 0.0698, 0.1908, 0.3848], ["H", "2i", 0.0794, 0.6092, 0.5179], ["H", "2i", 0.149, 0.692, 0.6817], ["H", "2i", 0.1743, 0.2824, 0.076], ["H", "2i", 0.1662, 0.4993, 0.9065], ["H", "2i", 0.17, 0.7522, 0.4202], ["H", "2i", 0.2296, 0.3293, 0.2404], ["H", "2i", 0.235, 0.4572, 0.6958], ["H", "2i", 0.2306, 0.5391, 0.3482], ["H", "2i", 0.2438, 0.7005, 0.1935], ["H", "2i", 0.3026, 0.2849, 0.5744], ["H", "2i", 0.3163, 0.5287, 0.1053], ["H", "2i", 0.3534, 0.6053, 0.469], ["H", "2i", 0.3816, 0.6514, 0.8568], ["H", "2i", 0.3794, 0.1028, 0.5078], ["H", "2i", 0.4035, 0.8758, 0.6594], ["Cl", "2i", 0.1902, 0.9713, 0.2156], ["Cl", "2i", 0.4069, 0.3692, 0.3368]], "relaxed_in": "r²SCAN+rVV10", "starting_structure": "a measured one from the Crystallography Open Database"}, "ground_state": {"method": "r²SCAN+rVV10", "program": "our DFT code", "energy_above_hull_meV_per_atom": 245, "magnetic_order": "none"}, "notes_on_the_results": {"notes": ["The basins leave out 3% of the cell, where the density is under 0.001 electrons per bohr³.", "The remaining notes are on the crystal's structure and ground state.", "Its volume ends 7% smaller than in the measured structure from which it began. The calculation leaves out thermal and zero-point expansion.", "The ground state's band edges weren't searched for again with spin–orbit coupling, so its gap with that may be too wide.", "In our tests on crystals of molecules, so narrow a gap in r²SCAN+rVV10 was typically 25 to 40% narrower than HSE06's."]}, "run_times": {"this_property": ["Our DFT code, r²SCAN+rVV10 single point with Bader charges (80 atoms, 60 k-points): 56 s on 16 vCPUs (Intel Xeon)."]}}